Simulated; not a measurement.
{"material": "amorphous SiO₂/largely crystalline HfO₂ with an oxide layer of 75% Gd and 25% Zr", "family": "dipole layers between amorphous silica and largely crystalline hafnia", "design": {"dopant": "Zr", "codopant": "Gd", "share": 75}, "added_cations_1e14_per_cm2": {"Gd": 5.44, "Zr": 1.81}, "method": "Learned potentials made this structure. NEP89 quenched the two films, and PET-MAD relaxed them, and then, with every mass set to 25 u, melted the middle of the stack at 5000 K, held it at 3200 K for 4.5 ps, cooled it to 1400 K in 9 ps and then to 100 K, and relaxed it. r²SCAN in VASP at 420 eV (PAW, Γ point, dipole correction) then relaxed it for up to 12 steps, towards 0.12 eV/Å. Atoms tagged 0 stayed where the potentials put them, and those tagged 2 moved as one body. A threshold shift is the vacuum step of a blank, which is the same stack with a layer of HfO₂, less this stack's. The learned potential is poor for open 4f shells, so it melted Y in place of Gd, and only the DFT relaxation tells the two apart. There Gd is trivalent, with its 4f electrons held in the core, so their levels are left out of the gap. Our DFT code has no PAW file of Eu, Gd or Yb with 4f in the core, so VASP calculated these cells. The undoped ones are our DFT code's.", "check_against_measurements": "This method missed its check: for six elements, differences between mean shifts were 0.32 V off, where 0.25 was allowed and predicting no change gives 0.44. That supports a large change's direction, and not its size. The other quantities are unchecked. Measured with Gd alone, in other stacks: about −0.35 V from a cap of unknown dose, though +0.11 V without the gate's silicon overlayer (Caraveo-Frescas et al., Applied Physics Letters, 2012). No measured shift was compared for Zr.", "limits": "There is no silicon channel, gate metal or fixed charge, and the layer was put at the interface by hand. The potentials have no explicit long-range electrostatics. PET-MAD's energies favour large dipoles more than r²SCAN's do, so it probably exaggerates differences between layers. The slab's free faces can set its gap. The melt's height is fixed by an assumed volume for each oxide, which the added thickness mostly repeats.", "note": "This is one small glass. Its step scatters from glass to glass by 0.6 to 1.2 V, depending on the layer, so only the mean of many is a prediction. A state's shares are of its weight inside VASP's PAW spheres, and another division would give other shares.", "zero_of_the_shifts": "The blank only adds HfO₂ to HfO₂, which should shift nothing, yet its vacuum step lies 0.26 ± 0.05 V from that of the stack with no layer, for an unknown cause. So the zero of these shifts is unsure by about that much, and those from the blank were mostly more negative than the measured ones. This layer's mean shift is negative from the blank and positive from the stack with no layer, so the calculation doesn't show which way it moves a threshold.", "threshold_shift_of_all_cells_V": {"mean": -0.244, "standard_error": 0.07, "cells": 128, "mean_from_the_stack_with_no_layer": 0.021}, "r2SCAN": {"vacuum_step_hafnia_less_silica_eV": -2.579, "slab_gap_eV": 3.252, "highest_filled_state_shares": {"O": 0.93, "Si": 0.01, "Hf": 0.0, "Gd": 0.06, "Zr": 0.0}, "lowest_empty_state_shares": {"O": 0.14, "Si": 0.0, "Hf": 0.84, "Gd": 0.0, "Zr": 0.03}, "threshold_shift_V": 1.611, "largest_force_left_eV_per_angstrom": 0.086, "dopants": {"Gd": {"effective_coordination_number": 5.81, "oxygen_bond_angstrom": 2.311, "share_of_its_oxygens_on_Si": 0.4, "share_of_its_oxygens_on_Hf": 0.6}, "Zr": {"effective_coordination_number": 4.87, "oxygen_bond_angstrom": 2.071, "share_of_its_oxygens_on_Si": 0.22, "share_of_its_oxygens_on_Hf": 0.56}}, "Si_O_Si_bridges": 44, "oxygens_on_one_Si": 9, "O_O_bonds": 0}, "structure_from_the_learned_potentials": {"cell_angstrom": [10.5, 10.5, 29.0], "elements": "O O O Si O O Si O O Si Si Si O O Si Si O Si O Si O Si Si Si O O Si O Si O O O Si Si O O Si O O Si O O Si O O O O O O O O O O Si O Si Si O O Si O O O O O O O O Si O O O O Hf Hf O O O O O O O O Hf Hf O O Hf O O O Hf O O O O Hf Hf O O O O Hf O Hf O O O Hf O Hf Hf O O O O O Hf Hf Hf O O O Hf Hf O O Hf O Hf O O O Hf O Hf O O O O Hf O Hf O O Gd Zr O Gd O Gd Gd O O Zr O O O Gd O O O O Gd O", "tags": "011011110011110001000010000011011101011110111101000011001110011110001010212112212221211212111111112222111222212212111221122122111222221121122211111111111111111111111", "positions_angstrom": [[9.99, 1.163, 5.406], [6.863, 1.352, 10.881], [0.074, 0.464, 14.262], [6.334, 0.602, 7.196], [10.248, 8.451, 9.348], [5.624, 3.236, 14.755], [6.52, 2.123, 14.009], [2.995, 0.457, 11.917], [8.33, 4.993, 7.899], [7.31, 4.896, 9.163], [0.113, 1.822, 9.356], [4.518, 8.431, 10.032], [8.37, 9.658, 10.899], [0.194, 3.018, 10.477], [10.016, 8.405, 7.787], [2.273, 7.023, 7.016], [2.165, 5.665, 6.118], [8.359, 6.378, 11.422], [5.89, 4.426, 8.483], [10.462, 2.546, 6.196], [2.137, 4.033, 8.188], [7.879, 7.685, 5.973], [0.634, 5.232, 14.008], [8.198, 4.75, 6.282], [9.816, 9.944, 7.286], [5.176, 10.099, 6.644], [4.969, 8.501, 6.866], [7.59, 0.715, 6.178], [6.359, 2.958, 11.239], [7.562, 6.279, 9.989], [8.616, 7.689, 7.411], [7.074, 3.044, 12.764], [0.116, 4.511, 11.122], [9.856, 8.896, 10.835], [2.608, 6.528, 8.542], [7.435, 3.586, 10.126], [9.007, 10.452, 5.961], [0.969, 4.751, 12.475], [3.145, 4.71, 10.51], [7.775, 0.437, 9.96], [5.545, 9.179, 11.001], [3.49, 7.952, 6.422], [4.233, 5.511, 11.414], [9.51, 7.526, 11.608], [9.233, 1.083, 9.605], [3.142, 2.142, 13.821], [8.546, 9.016, 5.209], [9.133, 4.958, 11.535], [6.987, 0.029, 8.561], [0.841, 7.789, 7.066], [8.214, 6.169, 5.439], [1.482, 3.083, 5.835], [4.342, 6.944, 10.693], [4.066, 1.471, 12.631], [6.249, 7.796, 6.128], [5.566, 3.624, 7.084], [2.177, 5.191, 9.319], [7.312, 6.718, 12.592], [1.434, 0.891, 9.675], [2.477, 4.132, 6.603], [10.492, 2.224, 7.778], [1.717, 6.257, 14.615], [4.758, 2.426, 11.541], [3.034, 9.216, 9.998], [5.655, 4.678, 11.465], [5.664, 2.043, 7.396], [4.088, 3.887, 6.456], [4.992, 8.235, 8.455], [2.069, 10.292, 10.731], [6.736, 4.058, 6.035], [0.709, 5.463, 9.951], [9.41, 3.754, 5.852], [3.399, 0.264, 21.777], [8.663, 0.038, 19.627], [1.986, 5.521, 22.262], [2.458, 10.461, 18.014], [4.452, 9.093, 19.014], [8.607, 2.022, 23.741], [8.609, 9.018, 23.742], [2.323, 5.466, 20.131], [0.871, 0.271, 21.976], [6.122, 3.772, 21.977], [0.549, 9.022, 23.788], [5.84, 5.904, 17.244], [9.903, 0.27, 23.369], [10.272, 2.013, 16.514], [2.443, 3.89, 17.993], [1.987, 9.02, 22.262], [7.754, 1.799, 14.987], [8.608, 5.522, 23.744], [9.839, 5.792, 19.659], [8.694, 3.942, 19.655], [7.695, 2.008, 20.06], [5.483, 0.887, 13.483], [7.369, 5.443, 20.161], [5.197, 3.752, 17.85], [3.39, 7.35, 19.643], [6.411, 1.992, 18.217], [8.65, 7.265, 21.784], [3.357, 9.018, 23.735], [8.651, 0.266, 21.785], [0.549, 2.022, 23.79], [0.82, 9.091, 18.303], [4.655, 5.848, 19.114], [0.868, 5.349, 18.443], [6.123, 0.273, 21.976], [3.398, 3.768, 21.778], [0.87, 3.771, 21.974], [4.651, 7.271, 23.363], [10.126, 5.5, 16.953], [7.239, 9.022, 22.269], [1.985, 2.022, 22.261], [2.172, 9.072, 20.194], [5.797, 2.021, 23.79], [4.872, 7.638, 16.796], [5.238, 7.655, 14.0], [10.166, 8.855, 16.741], [4.65, 0.27, 23.362], [9.903, 3.77, 23.368], [1.143, 1.977, 18.034], [4.871, 1.919, 19.625], [0.872, 7.27, 21.976], [6.124, 7.272, 21.978], [3.786, 3.902, 19.501], [4.651, 3.77, 23.363], [5.797, 5.52, 23.791], [7.377, 9.024, 20.173], [1.26, 1.857, 14.693], [7.506, 7.045, 17.827], [7.237, 2.022, 22.268], [3.356, 2.019, 23.732], [3.358, 5.522, 23.733], [0.55, 5.52, 23.788], [9.903, 7.27, 23.368], [7.738, 0.445, 17.917], [8.318, 7.238, 19.632], [3.4, 7.266, 21.777], [2.29, 1.995, 19.97], [1.882, 7.26, 18.252], [8.648, 3.769, 21.785], [7.238, 5.522, 22.27], [5.797, 9.023, 23.79], [3.535, 0.324, 19.748], [9.783, 8.677, 19.505], [9.608, 5.69, 14.329], [9.03, 0.101, 15.713], [4.228, 9.59, 16.912], [2.322, 1.81, 16.361], [3.955, 3.2, 16.035], [3.914, 5.671, 13.002], [6.608, 8.858, 12.872], [8.827, 7.195, 15.79], [0.617, 3.75, 14.763], [7.21, 5.479, 15.74], [3.586, 7.086, 14.884], [7.983, 8.949, 14.733], [0.031, 3.452, 18.94], [3.064, 9.012, 15.496], [9.035, 3.865, 15.898], [4.42, 5.392, 15.755], [0.012, 0.493, 18.865], [0.702, 9.627, 11.398], [7.834, 3.49, 17.881], [6.013, 5.301, 13.734], [5.108, 0.964, 16.967]]}, "structure_after_r2SCAN": {"cell_angstrom": [10.5, 10.5, 29.0], "elements": "O O O Si O O Si O O Si Si Si O O Si Si O Si O Si O Si Si Si O O Si O Si O O O Si Si O O Si O O Si O O Si O O O O O O O O O O Si O Si Si O O Si O O O O O O O O Si O O O O Hf Hf O O O O O O O O Hf Hf O O Hf O O O Hf O O O O Hf Hf O O O O Hf O Hf O O O Hf O Hf Hf O O O O O Hf Hf Hf O O O Hf Hf O O Hf O Hf O O O Hf O Hf O O O O Hf O Hf O O Gd Zr O Gd O Gd Gd O O Zr O O O Gd O O O O Gd O", "tags": "011011110011110001000010000011011101011110111101000011001110011110001010212112212221211212111111112222111222212212111221122122111222221121122211111111111111111111111", "positions_angstrom": [[9.99, 1.163, 5.406], [6.862, 1.32, 10.873], [0.019, 0.203, 14.128], [6.334, 0.602, 7.196], [10.218, 8.4, 9.354], [5.63, 2.98, 14.784], [6.479, 1.938, 13.906], [2.951, 0.357, 11.836], [8.33, 4.993, 7.899], [7.31, 4.896, 9.163], [0.109, 1.761, 9.324], [4.473, 8.395, 10.003], [8.334, 9.604, 10.886], [0.209, 2.947, 10.445], [10.016, 8.405, 7.787], [2.273, 7.023, 7.016], [2.165, 5.665, 6.118], [8.358, 6.296, 11.446], [5.89, 4.426, 8.483], [10.462, 2.546, 6.196], [2.137, 4.033, 8.188], [7.879, 7.685, 5.973], [0.584, 4.98, 13.945], [8.198, 4.75, 6.282], [9.816, 9.944, 7.286], [5.176, 10.099, 6.644], [4.969, 8.501, 6.866], [7.59, 0.715, 6.178], [6.317, 2.914, 11.173], [7.55, 6.262, 10.017], [8.616, 7.689, 7.411], [6.978, 2.99, 12.734], [0.105, 4.435, 11.056], [9.816, 8.836, 10.838], [2.608, 6.528, 8.542], [7.424, 3.558, 10.102], [9.007, 10.452, 5.961], [0.972, 4.646, 12.404], [3.083, 4.693, 10.488], [7.775, 0.398, 9.953], [5.448, 9.196, 10.98], [3.49, 7.952, 6.422], [4.196, 5.462, 11.359], [9.475, 7.474, 11.636], [9.221, 1.02, 9.613], [3.101, 1.972, 13.76], [8.546, 9.016, 5.209], [9.124, 4.88, 11.497], [6.987, 0.029, 8.561], [0.841, 7.789, 7.066], [8.214, 6.169, 5.439], [1.482, 3.083, 5.835], [4.371, 6.906, 10.677], [4.028, 1.35, 12.533], [6.249, 7.796, 6.128], [5.566, 3.624, 7.084], [2.136, 5.194, 9.294], [7.307, 6.572, 12.631], [1.402, 0.793, 9.615], [2.477, 4.132, 6.603], [10.492, 2.224, 7.778], [1.633, 5.986, 14.634], [4.713, 2.35, 11.479], [2.961, 9.097, 9.948], [5.594, 4.598, 11.403], [5.664, 2.043, 7.396], [4.088, 3.887, 6.456], [4.992, 8.235, 8.455], [2.01, 10.193, 10.666], [6.736, 4.058, 6.035], [0.654, 5.433, 9.901], [9.41, 3.754, 5.852], [3.263, -0.072, 21.598], [8.532, -0.297, 19.462], [1.85, 5.184, 22.083], [2.337, 10.136, 17.889], [4.317, 8.807, 18.942], [8.471, 1.686, 23.563], [8.473, 8.682, 23.564], [2.198, 5.145, 19.986], [0.735, -0.065, 21.798], [5.986, 3.436, 21.798], [0.413, 8.686, 23.61], [5.714, 5.626, 17.158], [9.767, -0.066, 23.19], [10.22, 1.761, 16.367], [2.333, 3.574, 17.869], [1.851, 8.684, 22.084], [7.758, 1.533, 14.78], [8.472, 5.186, 23.565], [9.709, 5.464, 19.503], [8.589, 3.627, 19.493], [7.547, 1.686, 19.917], [5.432, 0.738, 13.363], [7.248, 5.115, 19.998], [5.104, 3.492, 17.771], [3.266, 7.064, 19.471], [6.29, 1.71, 18.103], [8.514, 6.929, 21.606], [3.221, 8.682, 23.556], [8.515, -0.07, 21.607], [0.413, 1.685, 23.611], [0.709, 8.772, 18.183], [4.524, 5.551, 19.014], [0.753, 5.021, 18.31], [5.987, -0.063, 21.798], [3.262, 3.432, 21.6], [0.734, 3.434, 21.795], [4.514, 6.934, 23.185], [10.023, 5.186, 16.844], [7.103, 8.686, 22.091], [1.849, 1.686, 22.083], [2.019, 8.738, 20.04], [5.661, 1.685, 23.612], [4.667, 7.346, 16.784], [5.196, 7.492, 14.018], [10.105, 8.539, 16.612], [4.514, -0.066, 23.184], [9.767, 3.434, 23.189], [1.032, 1.655, 17.9], [4.718, 1.627, 19.484], [0.736, 6.934, 21.797], [5.988, 6.936, 21.8], [3.667, 3.627, 19.362], [4.514, 3.434, 23.184], [5.661, 5.184, 23.612], [7.256, 8.695, 20.019], [1.197, 1.576, 14.592], [7.358, 6.78, 17.714], [7.101, 1.686, 22.09], [3.22, 1.683, 23.554], [3.222, 5.186, 23.555], [0.414, 5.183, 23.61], [9.767, 6.934, 23.189], [7.611, 0.153, 17.789], [8.206, 6.912, 19.483], [3.264, 6.93, 21.599], [2.124, 1.642, 19.842], [1.747, 6.936, 18.123], [8.512, 3.433, 21.607], [7.102, 5.185, 22.092], [5.661, 8.687, 23.611], [3.418, 0.034, 19.604], [9.64, 8.358, 19.331], [9.532, 5.388, 14.225], [8.981, -0.167, 15.625], [4.103, 9.324, 16.79], [2.238, 1.466, 16.261], [3.83, 2.951, 15.912], [3.845, 5.597, 12.948], [6.519, 8.722, 12.838], [8.724, 6.933, 15.647], [0.59, 3.472, 14.629], [7.113, 5.222, 15.69], [3.496, 6.852, 14.788], [7.878, 8.73, 14.68], [-0.079, 3.13, 18.815], [2.957, 8.774, 15.363], [8.915, 3.58, 15.718], [4.364, 5.147, 15.649], [-0.134, 0.17, 18.681], [0.664, 9.56, 11.39], [7.732, 3.164, 17.746], [5.958, 5.1, 13.695], [5.011, 0.684, 16.871]]}, "run_times": ["melt and quench of 2 cells with the learned potential PET-MAD, 64 runs (165 atoms): 2,067 to 12,737 s each on 4 vCPUs (AMD EPYC, Intel Xeon).", "r²SCAN relaxation in VASP, 128 runs (165 atoms): 1,001 to 4,158 s each on 16 vCPUs (AMD EPYC, Intel Xeon).", "HSE06 single point in VASP, 4 runs (165 atoms): 1,374 to 1,859 s each on 16 vCPUs (AMD EPYC, Intel Xeon)."]}